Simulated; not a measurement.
{"formula": "Li6MoN4", "space_group": "P4_2/nmc", "property": "orbital make-up of the electronic states", "method": {"name": "r²SCAN, with Löwdin's projections of the states", "program": "our DFT code", "known_error": "In our tests on 61 crystals, our DFT code and VASP agreed within 0.05 eV on a centre and 1 point on a share nine times in ten, but another choice of orbitals often changes a share by 10 to 60% of itself, and typically moves a centre by 0.1 eV, or by 0.3 for an early metal's d and 0.7 for a metal's p."}, "notes": ["Our DFT code projects the states on free atoms' orbitals, made orthogonal by Löwdin's method, and our own script averages over energy, so counts and shares are approximate.", "A shell's centre is the mean energy of the middle 80% of its filled states, over all its element's atoms, and its marks are the means around their 10% and 90% points. Its count includes its share of the bonds, so a formally empty shell has one too.", "What a shell has below the lowest energy that is counted, as in the 2s bands of N, O and F, is left out, so its count can be short.", "Energies are from the valence-band top, and states are counted down to −12 eV. A shell may have gaps between its marks, so its centre is a mean and needn't be a level. Weight in a distant band can pull a mark far out, and the centre too.", "The shares of the highest filled and the lowest empty state are means over any states that are degenerate with them. Those within 0.3 eV can differ, since a flatter band nearby can outweigh that state.", "The rest of the states lies in shells that aren't named, such as most elements' outer s, or in no orbital, as between the atoms. Most metals' empty p shells aren't projected on, so their neighbours' counts and shares take in part of that weight.", "The remaining notes are on the crystal's structure and ground state.", "The gap in r²SCAN is typically 20 to 30% too narrow, by our tests."], "values": {"filled_shells": {"Mo 4d": {"electrons_per_atom": 3.9, "centre_eV": -3.35, "lower_mark_eV": -3.9, "upper_mark_eV": -2.5}, "N 2p": {"electrons_per_atom": 4.5, "centre_eV": -1.79, "lower_mark_eV": -3.6, "upper_mark_eV": -0.4}}, "shares_within_0.3_eV_of_the_valence_band_top_percent": {"N 2p": 95, "the rest": 4}, "shares_within_0.3_eV_of_the_conduction_band_bottom_percent": {"Mo 4d": 52, "N 2p": 29, "the rest": 19}, "shares_of_the_highest_filled_state_percent": {"N 2p": 97, "the rest": 3}, "shares_of_the_lowest_empty_state_percent": {"Mo 4d": 53, "N 2p": 25, "the rest": 22}}, "structure": {"origin_choice": 2, "cell": {"a": 6.632, "c": 4.881}, "sites": [["Li", "4d", 0.25, 0.25, 0.17], ["Li", "8f", 0.5363, 0.4637, 0.25], ["Mo", "2a", 0.75, 0.25, 0.75], ["N", "8g", 0.25, 0.5086, 0.4486]], "relaxed_in": "r²SCAN", "starting_structure": "a calculated one from the Materials Project"}, "ground_state": {"method": "r²SCAN", "program": "our DFT code", "energy_above_hull_meV_per_atom": 0, "magnetic_order": "none"}, "run_times": {"this_property": ["Our DFT code, r²SCAN single point with density of states (22 atoms, 80 k-points, 972-point k-mesh for the density of states): 12 s on 16 vCPUs (AMD EPYC)."]}}